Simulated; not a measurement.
{"material": "amorphous SiO₂/largely crystalline HfO₂ with an oxide layer of 50% P and 50% Y", "family": "dipole layers between amorphous silica and largely crystalline hafnia", "design": {"dopant": "P", "codopant": "Y", "share": 50}, "added_cations_1e14_per_cm2": {"P": 3.63, "Y": 3.63}, "method": "Learned potentials made this structure. NEP89 quenched the two films, and PET-MAD relaxed them, and then, with every mass set to 25 u, melted the middle of the stack at 5000 K, held it at 3200 K for 4.5 ps, cooled it to 1400 K in 9 ps and then to 100 K, and relaxed it. r²SCAN at 500 eV (PAW, Γ point, dipole correction) then relaxed it for up to 12 steps, towards 0.12 eV/Å. Atoms tagged 0 stayed where the potentials put them, and those tagged 2 moved as one body. A threshold shift is the vacuum step of a blank, which is the same stack with a layer of HfO₂, less this stack's. In trials with P alone, no chain of bonds joined the silica to the hafnia in 3 of 16 cells. The shift of such a cell is that of two separate faces with the oxide between them, and not of a bonded gate stack.", "check_against_measurements": "This method missed its check: for six elements, differences between mean shifts were 0.32 V off, where 0.25 was allowed and predicting no change gives 0.44. That supports a large change's direction, and not its size. The other quantities are unchecked. No measured shift was compared for P. Measured with Y alone, in other stacks: −0.14 V for 0.1 nm of its oxide, and −0.22 V for 0.7 nm (Zheng et al., IEEE Transactions on Electron Devices, 2022).", "limits": "There is no silicon channel, gate metal or fixed charge, and the layer was put at the interface by hand. The potentials have no explicit long-range electrostatics. PET-MAD's energies favour large dipoles more than r²SCAN's do, so it probably exaggerates differences between layers. The slab's free faces can set its gap.", "note": "This is one small glass. Its step scatters by about 0.8 V from glass to glass, so only the mean of many is a prediction. A state's shares are as the DFT code divides it among the atoms, and another division would give other shares.", "caution": "Some of these results are doubtful; see the notes after them.", "zero_of_the_shifts": "The blank only adds HfO₂ to HfO₂, which should shift nothing, yet its vacuum step lies 0.26 ± 0.05 V from that of the stack with no layer, for an unknown cause. So the zero of these shifts is unsure by about that much, and those from the blank were mostly more negative than the measured ones.", "threshold_shift_of_all_cells_V": {"mean": -0.352, "standard_error": 0.103, "cells": 126, "mean_from_the_stack_with_no_layer": -0.091}, "left_out_of_the_mean_because": "the gap was under 0.2 eV", "r2SCAN": {"vacuum_step_hafnia_less_silica_eV": 0.592, "slab_gap_eV": 0.025, "highest_filled_state_shares": {"O": 0.96, "Si": 0.0, "Hf": 0.04, "Y": 0.0, "P": 0.0}, "lowest_empty_state_shares": {"O": 0.38, "Si": 0.62, "Hf": 0.0, "Y": 0.0, "P": 0.0}, "threshold_shift_V": -2.287, "largest_force_left_eV_per_angstrom": 0.1, "dopants": {"P": {"effective_coordination_number": 3.95, "oxygen_bond_angstrom": 1.535, "share_of_its_oxygens_on_Si": 0.12, "share_of_its_oxygens_on_Hf": 0.62}, "Y": {"effective_coordination_number": 5.37, "oxygen_bond_angstrom": 2.235, "share_of_its_oxygens_on_Si": 0.39, "share_of_its_oxygens_on_Hf": 0.52}}, "Si_O_Si_bridges": 43, "oxygens_on_one_Si": 9, "O_O_bonds": 0}, "structure_from_the_learned_potentials": {"cell_angstrom": [10.5, 10.5, 30.0], "elements": "O O O O O Si Si O O O O O O O Si O O Si O O O Si Si Si Si O O Si O O O Si O Si O O O O O O O Si O O O Si O Si O O Si Si O O Si O Si O O Si Si O O O Si O Si O O Si O Si O O O O Hf Hf O Hf Hf O O O O O O O O Hf O O Hf Hf O Hf O Hf Hf O O O Hf O Hf Hf O Hf O Hf O O O O Hf O Hf Hf O Hf O Hf O Hf O O O O O O O O O O O O O O O Hf Hf Hf O O O O O O O O Y O O O P Y P P P O O O O O Y O Y O", "tags": "000100001100000111100001011101001111100100100110101111101101001110011110211212212211111222212122211111211222112122121222111211122212112221212112111111111111111111111111", "positions_angstrom": [[8.595, 2.858, 5.356], [7.49, 2.323, 7.667], [4.572, 2.184, 7.951], [4.548, 6.349, 11.77], [8.938, 7.068, 8.608], [7.246, 3.088, 6.258], [4.482, 1.883, 6.362], [7.182, 4.684, 6.54], [6.188, 2.42, 13.107], [5.357, 10.39, 9.051], [0.291, 10.341, 8.021], [3.583, 8.041, 5.904], [9.866, 8.601, 6.315], [5.073, 6.066, 6.469], [10.054, 2.414, 5.959], [10.227, 4.885, 11.607], [2.053, 5.846, 12.159], [4.705, 1.391, 9.334], [1.603, 2.897, 12.573], [5.875, 2.416, 5.678], [7.478, 7.368, 6.506], [3.532, 6.531, 6.509], [8.811, 2.454, 8.589], [4.476, 7.924, 12.102], [6.568, 6.095, 7.043], [8.72, 3.636, 9.721], [3.284, 0.712, 9.868], [3.059, 2.619, 13.09], [2.935, 6.519, 8.029], [3.303, 4.735, 10.112], [10.207, 0.818, 5.621], [3.209, 9.513, 6.492], [3.911, 3.951, 12.643], [9.542, 8.244, 12.813], [1.968, 2.102, 17.264], [6.333, 5.389, 14.232], [9.003, 1.125, 9.532], [2.65, 5.409, 5.695], [6.499, 6.269, 8.664], [5.407, 2.219, 10.524], [4.184, 0.282, 6.117], [2.167, 3.931, 6.236], [1.07, 6.008, 9.704], [8.343, 9.506, 8.133], [10.048, 2.59, 7.569], [7.625, 6.898, 9.626], [3.568, 4.02, 16.761], [9.527, 10.202, 9.031], [7.958, 5.891, 10.827], [0.786, 3.398, 5.532], [3.465, 5.167, 11.687], [2.38, 3.125, 16.056], [8.539, 9.209, 11.946], [4.015, 8.67, 10.69], [0.726, 6.137, 11.291], [2.064, 4.099, 7.87], [3.894, 9.723, 9.471], [3.67, 8.388, 13.378], [1.741, 9.798, 5.897], [8.684, 4.472, 11.142], [8.673, 8.107, 7.339], [3.147, 9.31, 8.094], [0.092, 7.567, 11.737], [6.068, 8.244, 12.55], [6.986, 9.165, 11.548], [3.262, 2.797, 5.831], [2.335, 5.307, 8.941], [7.007, 8.302, 10.163], [6.286, 0.11, 11.692], [5.527, 1.527, 12.016], [6.531, 0.579, 17.573], [0.245, 10.005, 6.431], [4.017, 2.641, 24.577], [7.782, 10.398, 19.707], [5.381, 2.51, 20.992], [1.576, 2.64, 24.637], [1.416, 2.808, 19.407], [2.725, 4.389, 24.212], [9.225, 7.889, 22.623], [7.02, 3.616, 14.446], [0.137, 6.139, 23.113], [9.266, 9.644, 24.573], [4.94, 6.233, 20.951], [0.199, 4.093, 18.529], [1.758, 9.449, 15.932], [7.364, 7.056, 16.817], [2.229, 1.067, 20.145], [9.265, 2.644, 24.576], [6.824, 2.641, 24.63], [2.724, 0.889, 24.211], [6.505, 0.892, 22.812], [0.865, 7.517, 19.007], [7.971, 4.391, 24.204], [4.737, 4.29, 20.364], [1.576, 9.638, 24.636], [0.138, 2.641, 23.107], [9.228, 0.898, 22.619], [0.639, 0.488, 17.022], [6.077, 1.056, 19.705], [7.956, 2.414, 20.103], [4.261, 0.22, 18.985], [5.588, 9.821, 21.001], [2.724, 7.888, 24.213], [8.443, 4.904, 18.178], [0.832, 8.075, 17.168], [5.387, 6.142, 23.103], [6.501, 4.392, 22.813], [7.972, 7.89, 24.205], [10.347, 9.68, 20.957], [9.905, 4.764, 16.786], [3.977, 0.892, 22.625], [4.946, 0.504, 15.572], [6.825, 6.142, 24.629], [4.018, 9.644, 24.583], [4.673, 8.184, 20.459], [3.976, 7.895, 22.626], [8.935, 4.255, 20.186], [7.974, 0.892, 24.203], [1.253, 0.89, 22.822], [0.14, 9.639, 23.106], [1.057, 3.922, 15.611], [6.938, 6.243, 18.62], [2.883, 3.993, 19.884], [5.387, 2.641, 23.104], [0.08, 6.517, 16.324], [8.893, 3.99, 15.22], [10.492, 2.732, 20.897], [1.251, 4.392, 22.826], [1.578, 6.139, 24.644], [4.02, 6.142, 24.58], [9.86, 9.377, 17.276], [6.826, 9.642, 24.631], [8.362, 7.566, 19.354], [1.958, 9.967, 18.262], [9.222, 4.397, 22.621], [3.974, 4.395, 22.623], [9.266, 6.14, 24.584], [7.085, 4.994, 20.255], [1.253, 7.886, 22.824], [9.34, 0.918, 20.421], [5.386, 9.642, 23.107], [9.986, 7.756, 20.389], [10.336, 1.282, 18.664], [6.503, 7.892, 22.814], [6.994, 9.586, 15.678], [8.273, 3.76, 12.509], [7.261, 1.604, 15.394], [0.093, 1.041, 15.135], [5.088, 2.842, 18.528], [3.017, 2.378, 14.744], [10.27, 3.327, 13.535], [6.011, 3.745, 16.338], [10.167, 9.367, 13.849], [1.584, 0.256, 13.262], [4.992, 3.886, 17.411], [7.654, 9.104, 17.83], [2.848, 10.37, 19.455], [6.409, 0.512, 15.991], [0.147, 0.355, 13.712], [5.11, 5.197, 18.259], [8.798, 7.169, 13.681], [5.762, 7.969, 18.834], [10.174, 5.883, 20.961], [9.763, 1.236, 12.87], [6.96, 7.31, 14.713], [2.892, 9.086, 20.303], [3.258, 10.152, 14.48], [3.975, 1.3, 12.616]]}, "structure_after_r2SCAN": {"cell_angstrom": [10.5, 10.5, 30.0], "elements": "O O O O O Si Si O O O O O O O Si O O Si O O O Si Si Si Si O O Si O O O Si O Si O O O O O O O Si O O O Si O Si O O Si Si O O Si O Si O O Si Si O O O Si O Si O O Si O Si O O O O Hf Hf O Hf Hf O O O O O O O O Hf O O Hf Hf O Hf O Hf Hf O O O Hf O Hf Hf O Hf O Hf O O O O Hf O Hf Hf O Hf O Hf O Hf O O O O O O O O O O O O O O O Hf Hf Hf O O O O O O O O Y O O O P Y P P P O O O O O Y O Y O", "tags": "000100001100000111100001011101001111100100100110101111101101001110011110211212212211111222212122211111211222112122121222111211122212112221212112111111111111111111111111", "positions_angstrom": [[8.595, 2.858, 5.356], [7.49, 2.323, 7.667], [4.572, 2.184, 7.951], [4.692, 6.274, 11.655], [8.938, 7.068, 8.608], [7.246, 3.088, 6.258], [4.482, 1.883, 6.362], [7.182, 4.684, 6.54], [6.302, 2.329, 13.008], [5.413, 10.345, 8.944], [0.291, 10.341, 8.021], [3.583, 8.041, 5.904], [9.866, 8.601, 6.315], [5.073, 6.066, 6.469], [10.054, 2.414, 5.959], [10.315, 4.858, 11.596], [2.185, 5.764, 12.128], [4.789, 1.346, 9.286], [1.777, 2.771, 12.373], [5.875, 2.416, 5.678], [7.478, 7.368, 6.506], [3.532, 6.531, 6.509], [8.811, 2.454, 8.589], [4.617, 7.842, 12.016], [6.568, 6.095, 7.043], [8.776, 3.654, 9.678], [3.39, 0.676, 9.864], [3.231, 2.505, 12.896], [2.935, 6.519, 8.029], [3.355, 4.708, 10.043], [10.207, 0.818, 5.621], [3.209, 9.513, 6.492], [4.07, 3.862, 12.512], [9.655, 8.182, 12.711], [2.23, 1.837, 17.018], [6.465, 5.174, 14.124], [9.004, 1.114, 9.532], [2.65, 5.409, 5.695], [6.499, 6.269, 8.664], [5.584, 2.163, 10.415], [4.184, 0.282, 6.117], [2.167, 3.931, 6.236], [1.089, 5.991, 9.701], [8.343, 9.506, 8.133], [10.048, 2.59, 7.569], [7.646, 6.845, 9.622], [3.796, 3.811, 16.528], [9.527, 10.202, 9.031], [8.018, 5.852, 10.818], [0.786, 3.398, 5.532], [3.59, 5.102, 11.612], [2.598, 2.911, 15.858], [8.708, 9.119, 11.73], [4.126, 8.61, 10.624], [0.84, 6.085, 11.304], [2.064, 4.099, 7.87], [3.97, 9.69, 9.438], [3.811, 8.251, 13.301], [1.741, 9.798, 5.897], [8.778, 4.444, 11.125], [8.673, 8.107, 7.339], [3.147, 9.31, 8.094], [0.271, 7.537, 11.703], [6.202, 8.184, 12.472], [7.114, 9.099, 11.478], [3.262, 2.797, 5.831], [2.335, 5.307, 8.941], [7.032, 8.26, 10.093], [6.463, 0.052, 11.574], [5.691, 1.45, 11.897], [6.809, 0.34, 17.34], [0.245, 10.005, 6.431], [4.349, 2.303, 24.303], [8.045, 10.091, 19.465], [5.67, 2.18, 20.731], [1.907, 2.302, 24.363], [1.698, 2.522, 19.169], [3.056, 4.052, 23.938], [9.557, 7.551, 22.349], [7.227, 3.437, 14.344], [0.468, 5.801, 22.839], [9.597, 9.307, 24.299], [5.273, 5.929, 20.663], [0.488, 3.772, 18.25], [1.933, 9.289, 15.627], [7.622, 6.764, 16.631], [2.539, 0.77, 19.85], [9.597, 2.306, 24.301], [7.155, 2.304, 24.356], [3.055, 0.552, 23.936], [6.836, 0.554, 22.538], [1.084, 7.21, 18.67], [8.302, 4.053, 23.93], [4.99, 3.974, 20.151], [1.907, 9.3, 24.362], [0.47, 2.303, 22.833], [9.559, 0.56, 22.345], [0.85, 0.256, 16.768], [6.336, 0.724, 19.462], [8.261, 2.099, 19.868], [4.536, -0.13, 18.677], [5.843, 9.494, 20.732], [3.056, 7.55, 23.939], [8.752, 4.701, 18.006], [1.092, 7.843, 16.86], [5.718, 5.804, 22.829], [6.832, 4.054, 22.539], [8.303, 7.553, 23.931], [10.653, 9.352, 20.682], [10.167, 4.58, 16.598], [4.309, 0.554, 22.351], [5.186, 0.319, 15.364], [7.156, 5.804, 24.354], [4.349, 9.306, 24.308], [4.911, 7.871, 20.188], [4.307, 7.558, 22.352], [9.215, 3.93, 19.97], [8.306, 0.554, 23.928], [1.584, 0.553, 22.547], [0.471, 9.301, 22.832], [1.298, 3.73, 15.401], [7.196, 5.965, 18.47], [3.127, 3.742, 19.665], [5.718, 2.303, 22.83], [0.324, 6.307, 15.998], [9.113, 3.786, 15.085], [10.797, 2.404, 20.652], [1.582, 4.054, 22.552], [1.909, 5.801, 24.369], [4.352, 5.804, 24.305], [10.093, 9.126, 16.996], [7.157, 9.304, 24.357], [8.602, 7.305, 19.162], [2.2, 9.69, 17.96], [9.554, 4.06, 22.346], [4.305, 4.058, 22.349], [9.597, 5.803, 24.31], [7.354, 4.634, 20.02], [1.584, 7.548, 22.55], [9.617, 0.588, 20.176], [5.718, 9.305, 22.833], [10.276, 7.434, 20.123], [10.608, 0.987, 18.436], [6.834, 7.555, 22.54], [7.174, 9.326, 15.46], [8.415, 3.623, 12.43], [7.524, 1.332, 15.14], [0.38, 0.982, 14.869], [5.24, 2.545, 18.302], [3.214, 2.176, 14.527], [10.46, 3.141, 13.415], [6.239, 3.445, 16.179], [10.244, 9.305, 13.739], [1.738, 0.018, 12.96], [5.194, 3.619, 17.223], [7.912, 8.816, 17.605], [3.115, 10.059, 19.149], [6.653, 0.274, 15.771], [0.343, 0.23, 13.482], [5.351, 4.924, 18.054], [8.876, 7.087, 13.502], [6.013, 7.691, 18.573], [10.489, 5.565, 20.69], [9.954, 1.098, 12.629], [7.072, 7.099, 14.609], [3.131, 8.774, 19.999], [3.43, 10.08, 14.298], [4.134, 1.187, 12.418]]}, "notes_on_the_results": {"known_limit": "The melt's height was fixed by an assumed volume for each oxide, mostly near its crystal's, so the added thickness largely repeats that input, and says little about which volumes suit a glass. Also, the blank's own HfO₂ opens about two Si–O–Si bridges a cell, and leaves about four more oxygens on one Si, so a gain in bridges against the blank needn't mean that a layer makes any. "}, "run_times": ["melt and quench of 2 cells with the learned potential PET-MAD, 64 runs (168 atoms): 2,067 to 4,628 s each on 4 vCPUs (AMD EPYC, Intel Xeon).", "r²SCAN relaxation, 128 runs (168 atoms): 126 to 1,154 s each on 16 vCPUs (AMD EPYC, Intel Xeon).", "HSE06 single point, 4 runs (168 atoms): 426 to 1,003 s each on 16 vCPUs (AMD EPYC, Intel Xeon)."]}